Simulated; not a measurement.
{"formula": "C13H15N3O3", "space_group": "Cc", "property": "Bader charges", "method": {"name": "r²SCAN+rVV10, with Bader's analysis of the density", "program": "our DFT code", "known_error": "In our tests on over 100 crystals, our DFT code's and VASP's mean charges of an element differed by 0.01 e in the median, and by about 0.3 e at most, in perchlorates, where our DFT code's match a calculation with all the electrons."}, "notes": ["Sites are numbered by element in the order of the structure's list, and are given only where an element's atoms differ by 0.05 e or more.", "A Bader charge is not an oxidation state: in a salt it's usually smaller, and in an alloy it also counts how the atoms share the space.", "Our own script averages the atoms' charges, and gives any maximum of the density on a bond between two like atoms of a non-metal or metalloid to those atoms.", "The remaining notes are on the crystal's structure and ground state.", "In a crystal of molecules, the gap in r²SCAN+rVV10 was typically 35 to 45% narrower than by G₀W₀ in our tests."], "values": {"mean_charges_e": {"C": 0.37, "H": 0.19, "O": -1.25, "N": -1.33}, "charges_of_unlike_sites_e": {"C1": 1.62, "C2": 0.56, "C3": -0.03, "C4": -0.01, "C5": 1.67, "C6": -0.02, "C7": -0.03, "C8": -0.03, "C9": -0.03, "C10": -0.01, "C11": 0.58, "C12": 0.56, "C13": 0.01, "H1": 0.63, "H2": 0.04, "H3": 0.09, "H4": 0.06, "H5": 0.06, "H6": 0.06, "H7": 0.06, "H8": 0.46, "H9": 0.06, "H10": 0.04, "H11": 0.63, "H12": 0.07, "H13": 0.52, "H14": 0.06, "H15": 0.04}, "mean_basin_volumes_Å3": {"C": 8.9, "H": 5.2, "O": 16.9, "N": 15.2}}, "structure": {"cell": {"a": 9.013, "b": 10.643, "c": 12.456, "beta": 102.98}, "sites": [["C", "4a", 0, 0.0097, 0], ["C", "4a", 0.0263, 0.3385, 0.4325], ["C", "4a", 0.0391, 0.3426, 0.3154], ["C", "4a", 0.1332, 0.032, 0.4601], ["C", "4a", 0.1368, 0.3761, 0.6147], ["C", "4a", 0.1467, 0.0164, 0.3514], ["C", "4a", 0.2507, 0.0927, 0.5349], ["C", "4a", 0.2738, 0.0605, 0.3182], ["C", "4a", 0.2732, 0.2756, 0.1145], ["C", "4a", 0.3767, 0.1384, 0.5023], ["C", "4a", 0.39, 0.1231, 0.393], ["C", "4a", 0.4013, 0.218, 0.0746], ["C", "4a", 0.401, 0.2137, 0.9632], ["H", "4a", 0.0076, 0.3329, 0.7826], ["H", "4a", 0.0487, 0.4394, 0.2887], ["H", "4a", 0.0588, 0.0322, 0.7926], ["H", "4a", 0.1421, 0.293, 0.3072], ["H", "4a", 0.1878, 0.2041, 0.1197], ["H", "4a", 0.2179, 0.3479, 0.0573], ["H", "4a", 0.238, 0.1073, 0.6184], ["H", "4a", 0.256, 0.4218, 0.7703], ["H", "4a", 0.2834, 0.0471, 0.2339], ["H", "4a", 0.3137, 0.3161, 0.1962], ["H", "4a", 0.2921, 0.4319, 0.4615], ["H", "4a", 0.3053, 0.2501, 0.9027], ["H", "4a", 0.3501, 0.4482, 0.6631], ["H", "4a", 0.4647, 0.1891, 0.5594], ["H", "4a", 0.4412, 0.2019, 0.7615], ["O", "4a", 0.0029, 0.0152, 0.0993], ["O", "4a", 0.0144, 0.3309, 0.865], ["O", "4a", 0.3771, 0.4608, 0.4237], ["N", "4a", 0.0179, 0.3283, 0.6504], ["N", "4a", 0.1441, 0.3838, 0.5079], ["N", "4a", 0.2581, 0.4159, 0.6899]], "relaxed_in": "r²SCAN+rVV10", "starting_structure": "a measured one from the Crystallography Open Database"}, "ground_state": {"method": "r²SCAN+rVV10", "program": "our DFT code", "energy_above_hull_meV_per_atom": 141, "magnetic_order": "none"}, "notes_on_the_results": {"notes": ["The remaining notes are on the crystal's structure and ground state.", "Its volume ends 6% smaller than in the measured structure from which it began. The calculation leaves out thermal and zero-point expansion."]}, "run_times": {"this_property": ["Our DFT code, r²SCAN+rVV10 single point with Bader charges (68 atoms, 72 k-points): 40 s on 16 vCPUs (AMD EPYC)."]}}